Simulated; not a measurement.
{"formula": "La3Au5Zn6", "space_group": "Immm", "property": "optical response and colour of a metal", "method": {"name": "r²SCAN", "program": "dft", "known_error": "In our tests on 21 metals, its reflectance near 633 nm missed the measured one by 4 percentage points in the median, but by 19 to 28 in copper, TiN and AuAl₂, and in an earlier test by 38 in VN."}, "notes": ["The spectrum is that of independent particles, without local fields or spin–orbit coupling. The free electrons' damping isn't calculated, but taken as 0.1 eV. The transitions between bands are smeared by 0.1 eV, and their lifetimes, which would smooth peaks and dips, are left out.", "A reflectance is a flat surface's at normal incidence, and the colour is that of its mirror reflection in daylight. They and ε are means over polarisations. The film is free-standing and has that mean ε, and the sunlight is AM1.5G. The sphere is far smaller than the wavelength, and a value for a range is a mean over photon energy.", "r²SCAN puts the filled d bands of Au too high, so any transitions from them begin too low, in a true metal by some tenths of an eV. r²SCAN misplaces the f levels of La, so the transitions from or to them are unreliable.", "The lowest plasmon is taken as the first energy at which ε₁ rises through zero with an ε₂ under 2, or under 5 if that zero is sharp. The strongest peak of energy loss can lie far higher. Over 8 eV ε₁ often grazes zero, so the plasmon can be many eV wide, and another zero could have counted. Its energy hasn't been tested against measurement."], "structure": {"cell": {"a": 4.463, "b": 9.501, "c": 13.306}, "sites": [["La", "2a", 0, 0, 0], ["La", "4i", 0, 0, 0.2922], ["Au", "2d", 0.5, 0, 0.5], ["Au", "8l", 0, 0.3497, 0.3437], ["Zn", "4h", 0, 0.1792, 0.5], ["Zn", "8l", 0, 0.2916, 0.1331]], "relaxed_in": "r²SCAN", "starting_structure": "a guess, made by putting other elements into another crystal's structure, and relaxing or resizing it with learned potentials"}, "values": {"unscreened_plasma_energy_of_free_electrons_eV": 3.86, "least_unscreened_plasma_energy_over_polarisations_eV": 3.22, "polarisation_of_plasmon_and_onset": "along a", "lowest_plasmon_eV": 11.97, "interband_onset_eV": null, "reflectance_percent": {"450 nm": 54, "550 nm": 63, "633 nm": 63, "650 nm": 64}, "permittivity_at_633_nm": {"ε1": -9.2, "ε2": 18}, "interband_ε2": {"0.5 eV": 91, "0.75 eV": 57, "1 eV": 47, "1.25 eV": 33, "1.5 eV": 27, "2 eV": 17, "3 eV": 8.5, "5 eV": 7.9}, "plasmonic_quality_−ε1/ε2_at_633_nm": 0.51, "colour_CIELAB": {"L*": 83, "a*": -2, "b*": 7, "C*": 7}, "sunlight_absorbed_by_an_opaque_piece_percent": 34, "daylight_through_a_10_nm_film_percent": 28, "width_of_hyperbolic_range_eV": 0.0, "absorption_of_a_small_sphere_in_water_um2_per_um3": {"400 to 700 nm": 22, "700 to 1350 nm": 4.4}, "mean_interband_ε2_from_800_to_2500_nm": 47}, "ground_state": {"method": "r²SCAN", "program": "dft", "energy_above_hull_meV_per_atom": 0, "magnetic_order": "none"}, "notes_on_the_results": {"notes": ["The free electrons' plasma energy is 3.86 eV (4.7 along a, 3.2 along b and 3.5 along c). The plasmon is given for light polarised along a, where the crystal conducts best. That polarisation's ε₁ first rises through zero at 3.70 eV, but with an ε₂ of 6.2 that is too damped to count as a plasmon. The lowest zero that is sharp, or has little loss, is the plasmon at 11.97 eV.", "For light polarised along a, the ε₂ of the transitions between bands is already over 1 at 0.3 eV, the lowest energy that is looked at, so no onset is given. A clear window, in which it stays under 1 just above the plasmon, is looked for only where the plasmon lies under 5 eV.", "At 633 nm, by axis, ε is −11 + 15i along a, −14 + 22i along b and −3.3 + 17i along c. Depending on the polarisation, it reflects 66% along a, 69% along b and 55% along c, a contrast of 14 points.", "The absorption of a small sphere of it in water has no strong, clear peak between 0.5 and 5 eV, but rises to 64 μm² per μm³ by 5 eV. The sphere's plasmon needs ε₁ near −3.5 and a small ε₂.", "From 3.70 eV to 4.92 eV, ε₁ is negative for one polarisation and positive for another, and that is the widest of several such stretches. But to count as hyperbolic it has to be larger in size than ε₂ in both, and no such range is 0.05 eV wide. Within that stretch it comes nearest at 3.92 eV, where ε is 0.94 + 7.0i along a, −1.5 + 6.4i along b and 0.78 + 8.5i along c."]}, "run_times": {"this_property": ["r²SCAN single point with independent-particle optics (14 atoms, 288 k-points, 144-point k-mesh for the optics, 219 bands, k·p interpolation between the k-points): 58 s on 16 vCPUs (AMD EPYC)."]}}